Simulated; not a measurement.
{"material": "amorphous Hf₅₂Mg₃₀Ta₁₈ oxide", "family": "amorphous high-κ oxides", "design": {"base": "Hf", "second": "Mg", "second_percent": 30, "third": "Ta", "third_percent": 18, "fourth": null, "fourth_percent": 0, "nitrogen": 0}, "nominal_atomic_percent": {"Hf": 18.64, "Mg": 10.75, "O": 64.16, "Ta": 6.45}, "method": "The learned potential PET-MAD-S 1.6 cooled 6 melts of about 100 atoms (starting temperature 3900 to 4500 K) at 86 to 99 K/ps, with its pressure corrected to DFT's, to 45% of their starting temperature, and then to 300 K in a few ps. r²SCAN+rVV10 then relaxed each glass's atoms and volume at 0 K. Springs kept the hot anions from pairing. So fast a quench leaves more disorder than a real glass has, and the composition may really crystallise or unmix. VASP then calculated the cells in r²SCAN+rVV10 at one k-point, without spin. A cell counts as relaxed if no force is over 0.15 eV/Å. A learned potential proposes how the ions follow a strain or a field, and directions in which it slides are pinned. That can leave one cell's modulus a fifth too high. The moduli are Voigt's averages, an upper bound. Neighbours are counted within 1.32 times the cation's usual distance to its three nearest anions, and their means are over the cations. The mean bond length averages each kind of bond's median. The formation energy is from the elements' crystals and molecules, whose runs had their own cutoff and k-meshes, with no correction. The electrons' responses are plain r²SCAN's. The spectrum is of independent electrons on a finer mesh, with the empty bands raised by HSE06's shift. Tauc's line is fitted where α is 30,000 to 200,000 per cm, and no gap is given where it ends well below the cells' lowest transitions. The index is at 633 nm, from ε∞ in a finite field, with that spectrum's dispersion.", "check_against_measurements": {"summary": "Against measurements on dense films and bulk glasses of oxides and oxynitrides, this method's mean error, and its root-mean-square error in a change, were: density 1% low and 5% (45 cases); Young's modulus 18% low and 21% (29 cases); index 1% high and 3% (34 cases); dielectric constant κ 3% low and 37% (76 cases); Tauc gap 13% low and 23% (31 cases, and 1 with no value). Over amorphous materials of all sorts, they were 1% high and 2% for 50 bond lengths, and 1% high and 13% for 53 coordination numbers. No formation energy or thermal conductivity was compared.", "properties": {"density": {"bar": "met", "least_change_taken_as_resolved": "12%"}, "Young's modulus": {"bar": "missed, with an error in a change of 21% (23% among films), against a bar of 11% and 64% for predicting no change", "least_change_taken_as_resolved": "26%"}, "refractive index": {"bar": "missed, with an error in a change of 4.1% among films, against a bar of 3.5% and 19% for predicting no change", "least_change_taken_as_resolved": "7%"}, "dielectric constant κ": {"bar": "missed, with an error in a change of 37% (45% among films), against a bar of 15% and 90% for predicting no change", "least_change_taken_as_resolved": "57%"}, "Tauc gap": {"bar": "missed, with an error in a change of 23%, against a bar of 9% and 39% for predicting no change", "least_change_taken_as_resolved": "26%"}, "mean bond length": {"bar": "missed, with an error in a change of 2.7% among films, against a bar of 2% and 22% for predicting no change", "least_change_taken_as_resolved": "4%"}, "mean coordination number": {"bar": "missed, with an error in a change of 13% (15% among films), against a bar of 10% and 69% for predicting no change", "least_change_taken_as_resolved": "17%"}}}, "density_g_per_cm3": {"mean": 7.975, "standard_error": 0.122, "cells": 6}, "youngs_modulus_gpa": {"mean": 139.686, "standard_error": 6.666, "cells": 6}, "refractive_index": {"mean": 2.035, "standard_error": 0.022, "cells": 4}, "static_dielectric_constant": {"mean": 18.424, "standard_error": 1.4, "cells": 4}, "tauc_gap_ev": {"mean": 5.054, "standard_error": 0.103, "cells": 4}, "mean_coordination": {"mean": 5.953, "standard_error": 0.096, "cells": 6}, "mean_bond_length_angstrom": {"mean": 2.068, "standard_error": 0.003, "cells": 6}, "formation_energy_ev_per_atom": {"mean": -3.417, "standard_error": 0.007, "cells": 6}, "reuss_lower_bound_on_youngs_modulus_gpa": 112.663, "neighbours": {"Hf": {"O": {"number": 6.429, "median_distance_angstrom": 2.105}}, "Mg": {"O": {"number": 5.092, "median_distance_angstrom": 2.044}}, "O": {"Hf": {"number": 1.875, "median_distance_angstrom": 2.105}, "Mg": {"number": 0.862, "median_distance_angstrom": 2.044}, "Ta": {"number": 0.596, "median_distance_angstrom": 1.987}}, "Ta": {"O": {"number": 6.026, "median_distance_angstrom": 1.987}}}, "spectrum": {"note": "Near and below the gap it includes the defect states that so fast a quench leaves.", "photon_energy_ev": [4.1, 4.6, 5.1, 5.6, 6.1, 6.6, 7.1, 7.6, 8.1], "epsilon_2": [0.0, 0.002, 0.093, 0.362, 1.284, 2.37, 3.51, 4.34, 4.709]}, "notes_on_the_results": {"remarks": ["HSE06's highest filled and lowest empty levels at Γ, which may be a defect's, lie 5.00, 4.96, 4.76, 4.62 eV apart in the cells. It puts the six levels on each side of the gap 1.10 eV further apart, on average, than r²SCAN does.", "Tauc's line is fitted to the cells' mean r²SCAN spectrum of independent electrons, raised by that much, where α is 30,000 to 200,000 cm⁻¹. α first reaches 10,000 cm⁻¹ at 5.10 eV and 100,000 cm⁻¹ at 5.90 eV.", "The cells' own indices are 2.035, 2.004, 2.095, 2.004, and those cells' mean density is 8.043 g/cm³."]}, "run_times": ["melt and quench on the learned potential PET-MAD-S 1.6 (with VASP's single points, to correct its pressure), 6 runs (97 to 102 atoms): 3,431 to 6,330 s each on 4 vCPUs (AMD EPYC, Intel Xeon).", "r²SCAN+rVV10 relaxation in VASP, 6 runs (97 to 102 atoms): 468 to 736 s each on 16 vCPUs (AMD EPYC).", "r²SCAN response to a field in VASP, 4 runs (100 to 102 atoms): 932 to 1,422 s each on 16 vCPUs (AMD EPYC).", "r²SCAN+rVV10 force constants in VASP, 4 runs (100 to 102 atoms): 506 to 686 s each on 16 vCPUs (AMD EPYC, Intel Xeon).", "r²SCAN+rVV10 elastic constants in VASP, 6 runs (97 to 102 atoms): 700 to 1,247 s each on 16 vCPUs (AMD EPYC, Intel Xeon).", "HSE06 levels in VASP, 4 runs (100 to 102 atoms): 177 to 257 s each on 16 vCPUs (AMD EPYC, Intel Xeon).", "r²SCAN optical spectrum in VASP, 4 runs (100 to 102 atoms): 532 to 1,078 s each on 16 vCPUs (AMD EPYC, Intel Xeon)."]}